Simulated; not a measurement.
{"formula": "Ba2Rh4Sn3Sb", "space_group": "P-4m2", "property": "orbital make-up of the electronic states", "method": {"name": "r²SCAN, with Löwdin's projections of the states", "program": "our DFT code", "known_error": "In our tests on 61 crystals, our DFT code and VASP agreed within 0.05 eV on a centre and 1 point on a share nine times in ten, but another choice of orbitals often changes a share by 10 to 60% of itself, and typically moves a centre by 0.1 eV, or by 0.3 for an early metal's d and 0.7 for a metal's p."}, "notes": ["Our DFT code projects the states on free atoms' orbitals, made orthogonal by Löwdin's method, and our own script averages over energy, so counts and shares are approximate.", "A shell's centre is the mean energy of the middle 80% of its filled states, over all its element's atoms, and its marks are the means around their 10% and 90% points. Its count includes its share of the bonds, so a formally empty shell has one too.", "Energies are from the Fermi level, and states are counted down to −12 eV, or −17 for Ba 5p, Sn 5s, Sn 5p, Sb 5s and Sb 5p. A shell may have gaps between its marks, so its centre is a mean and needn't be a level. Weight in a distant band can pull a mark far out, and the centre too.", "Densities of states are of both spins, and are converged to about 5%, except beside narrow peaks and in dips. Those at the Fermi level are averaged over about 0.1 eV, so beside a steep edge they take in its tail.", "The rest of the states lies in shells that aren't named, such as most elements' outer s, or in no orbital, as between the atoms. Most metals' empty p shells aren't projected on, so their neighbours' counts and shares take in part of that weight.", "The empty d shell of Ba is projected on for the shares, and not for the counts.", "The d shell of Ba is wide enough to take in part of the neighbours' states, so its weight at the Fermi level can be too high.", "These states are calculated without spin–orbit coupling, which would split Ba 5p, Sb 5p and Sn 5p."], "caution": "The crystal's structure or ground state is in some doubt; see the notes after the results.", "values": {"filled_shells": {"Ba 5p": {"electrons_per_atom": 6.0, "centre_eV": -13.32, "lower_mark_eV": -13.5, "upper_mark_eV": -12.3}, "Rh 4d": {"electrons_per_atom": 8.6, "centre_eV": -2.25, "lower_mark_eV": -3.8, "upper_mark_eV": -1.1}, "Sn 5s": {"electrons_per_atom": 1.5, "centre_eV": -7.65, "lower_mark_eV": -8.7, "upper_mark_eV": -3.7}, "Sn 5p": {"electrons_per_atom": 2.8, "centre_eV": -2.88, "lower_mark_eV": -5.6, "upper_mark_eV": -0.6}, "Sb 5s": {"electrons_per_atom": 1.6, "centre_eV": -9.73, "lower_mark_eV": -10.8, "upper_mark_eV": -4.8}, "Sb 5p": {"electrons_per_atom": 3.5, "centre_eV": -3.32, "lower_mark_eV": -6.1, "upper_mark_eV": -0.5}}, "states_at_the_fermi_level_per_eV_per_atom": 0.62, "mean_states_per_eV_per_atom_in_ranges_from_the_fermi_level": {"−1.5 to 0 eV": 0.64, "−0.3 to 0 eV": 0.54, "0 to 0.3 eV": 0.63, "0 to 1.5 eV": 0.54}, "shares_at_the_fermi_level_percent": {"Rh 4d": 45, "Sn 5p": 21, "Ba 5d": 15, "Sb 5p": 9, "Sn 5s": 3, "the rest": 7}, "states_at_the_fermi_level_per_eV_per_atom_of_its_element": {"Ba 5d": 0.47, "Rh 4d": 0.7, "Sn 5s": 0.056, "Sn 5p": 0.44, "Sb 5s": 0.024, "Sb 5p": 0.55}}, "structure": {"cell": {"a": 4.688, "c": 10.609}, "sites": [["Ba", "2g", 0, 0.5, 0.2455], ["Rh", "1a", 0, 0, 0], ["Rh", "1b", 0.5, 0.5, 0], ["Rh", "2g", 0, 0.5, 0.6226], ["Sn", "1c", 0.5, 0.5, 0.5], ["Sn", "2g", 0, 0.5, 0.879], ["Sb", "1d", 0, 0, 0.5]], "relaxed_in": "r²SCAN", "starting_structure": "a calculated one from the Alexandria database"}, "ground_state": {"method": "r²SCAN", "program": "our DFT code", "energy_above_hull_meV_per_atom": 39, "magnetic_order": "ferromagnetic", "kind_of_order_is_decided_in_this_method": false}, "notes_on_the_results": {"notes": ["Within 1.5 eV of the Fermi level the density of states, per eV and atom and averaged over about 0.1 eV, is highest (1.28) at the lower end of that range. Within 1.5 eV of the Fermi level it is lowest (0.44) at +1.35 eV.", "The remaining notes are on the crystal's structure and ground state.", "The magnetic order is undecided, since the lowest states are too close to rank with confidence. DFT often gives a metal weak moments that the real one lacks, so this one's may not be real."]}, "run_times": {"this_property": ["Our DFT code, r²SCAN single point with density of states, 2 runs (10 atoms, 256 k-points, 1,372-point k-mesh for the density of states, spin-polarised): 92 s to 1.9 min each on 16 vCPUs (AMD EPYC).", "Of these, the runs added for the analysis of the shells (methods run: r²SCAN) used 25 vCPU-minutes.", "Of these, the runs added for the analysis of the Fermi level (methods run: r²SCAN) used 30 vCPU-minutes.", "A calculation may also rest on runs that weren't added for it."]}}